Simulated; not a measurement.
{"formula": "Ca2Mo2Si2C", "space_group": "C2/m", "property": "relaxed structure and formation energy", "method": {"name": "r²SCAN", "program": "dft", "known_error": "On alloys and other crystals with few anions or none in our tests, it missed measured formation enthalpies by 0.05 eV per atom and volumes by 1.5% on average. Its competing phases and elements may have used any of our builds. Put on one zero, their energies agreed within 0.13 meV per atom in nine of ten, but about one magnetic run in fifty ended in another state."}, "notes": ["A learned potential took the relaxation's first steps, and DFT finished it. No distortion of lower symmetry was looked for, except any that an order of spins or orbitals brings, so the crystal may be unstable against one.", "The hull is built from a list of measured and predicted phases of these elements, in the same method. Most of those were relaxed by a learned potential and then loosely by DFT, which in a few left the potential's cell as it was.", "In our tests the cohesive energies of 22 transition metals missed by 0.4 eV per atom on average, and a compound carries its elements' errors in proportion.", "The states at the Fermi level are averaged over about 0.1 eV.", "Our list of phases has no other structure of this formula, so none was compared."], "structure": {"cell": {"a": 11.096, "b": 3.937, "c": 7.299, "beta": 126.83}, "sites": [["Ca", "4i", 0.4268, 0, 0.7022], ["Mo", "4i", 0.2056, 0, 0.0787], ["Si", "4i", 0.135, 0, 0.6733], ["C", "2a", 0, 0, 0]], "relaxed_in": "r²SCAN", "before_relaxation": {"source": "a calculated one from the Alexandria database", "space_group": "C2/m", "cell": {"a": 11.142, "b": 3.95, "c": 7.317, "beta": 126.85}, "sites": [["Ca", "4i", 0.4262, 0, 0.7018], ["Mo", "4i", 0.2059, 0, 0.0795], ["Si", "4i", 0.1342, 0, 0.6721], ["C", "2a", 0, 0, 0]]}}, "values": {"formation_energy_eV_per_atom": -0.345, "energy_above_hull_meV_per_atom": 79, "cohesive_energy_eV_per_atom": 4.97, "band_gap_eV": 0.0, "states_at_fermi_level_per_eV_per_atom": 0.43, "unenhanced_sommerfeld_coefficient_mJ_per_K2_per_mol_of_atoms": 1.02, "density_g_per_cm3": 4.43, "volume_Å3_per_atom": 18.23, "magnetic_order": "none", "dimensions_of_bonding": 3, "is_polar": false, "nearest_neighbours_Å": {"Mo–C": 1.99, "Si–Si": 2.51, "Ca–C": 2.67}, "neighbours": {"Ca": "2 C at 2.67 Å (95° apart), 5 Si (2 at 3.10, 1 at 3.12 and 2 at 3.14 Å) and 5 Mo (2 at 3.29, 1 at 3.37 and 2 at 3.38 Å)", "Mo": "1 C at 1.99 Å, 3 Si (2 at 2.54 and 1 at 2.57 Å), 2 Mo at 2.74 Å and 5 Ca (2 at 3.29, 1 at 3.37 and 2 at 3.38 Å)", "Si": "1 Si at 2.51 Å, 3 Mo (2 at 2.54 and 1 at 2.57 Å) and 5 Ca (2 at 3.10, 1 at 3.12 and 2 at 3.14 Å)", "C": "2 Mo at 1.99 Å (180° apart) and 4 Ca at 2.67 Å [CMo₂Ca₄ octahedron, uneven bonds, angles 85 to 95°]"}, "shortest_distances_of_other_pairs_Å": {"Ca–Ca": 3.61}, "lowest_mixture_of_other_formulas": [{"formula": "CaSi", "space_group": "Cmcm", "share_of_atoms": 0.381, "formation_energy_eV_per_atom": -0.609, "structure_is_from": "the Materials Project"}, {"formula": "Mo3Si", "space_group": "Pm-3n", "share_of_atoms": 0.381, "formation_energy_eV_per_atom": -0.329, "structure_is_from": "the Materials Project"}, {"formula": "Ca2C3", "space_group": "C2/m", "share_of_atoms": 0.238, "formation_energy_eV_per_atom": -0.28, "structure_is_from": "our own calculations"}], "energy_above_that_mixture_meV_per_atom": 79}, "notes_on_the_results": {"notes": ["The formation energy is relative to fcc Ca, bcc Mo, diamond Si and graphite.", "No lower state came from starting with parallel or opposed spins."]}, "run_times": {"relaxation_and_ground_state": ["The learned potential PET-MAD, first guess at the structure, which DFT may not use (7 atoms): 9 s on 4 vCPUs (Intel Xeon).", "r²SCAN single point, 7 runs (7 atoms): from 7 s (288 k-points, light settings) to 47 s (288 k-points, spin-polarised, light settings) on 4 vCPUs (Intel Xeon), summing to 2.3 min.", "r²SCAN single point, 5 runs: from 7 s to 22 s (both of those: 14 atoms, 144 k-points, spin-polarised, light settings) on 16 vCPUs (Intel Xeon), summing to 62 s.", "r²SCAN relaxation (7 atoms, 300 k-points, 7 steps): 9 s on 16 vCPUs (Intel Xeon).", "r²SCAN single point with band energies (7 atoms, 360 k-points, bands at 477 k-points): 9 s on 16 vCPUs (Intel Xeon).", "Together these used 31 vCPU-minutes."]}}